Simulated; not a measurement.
{"formula": "Sc4CuAg3", "space_group": "P4/mmm", "property": "plasma frequency and Fermi velocity", "method": {"name": "r²SCAN", "program": "The DFT code and BoltzTraP2 26.3.1", "known_error": "In our tests on 28 metals, its plasma frequencies missed the measured ones by 13% in the median and were mostly too high, most of all in the magnets Fe and FeSn, at 1.7 and 2.6 times the measured."}, "notes": ["BoltzTraP2 interpolated the bands from 144 irreducible k-points. The sums over the Fermi surface are at 300 K, without spin–orbit coupling. The plasma frequency is Drude's, unscreened. All electrons are taken to have one mean free path λ, which isn't calculated. Correlations that make electrons heavier are left out."], "structure": {"cell": {"a": 3.355, "c": 13.633}, "sites": [["Sc", "2g", 0, 0, 0.1143], ["Sc", "2g", 0, 0, 0.3719], ["Cu", "1c", 0.5, 0.5, 0], ["Ag", "1d", 0.5, 0.5, 0.5], ["Ag", "2h", 0.5, 0.5, 0.2437]], "relaxed_in": "r²SCAN", "starting_structure": "a calculated one from the Alexandria database"}, "values": {"plasma_frequency_eV": 4.8, "rms_fermi_velocity_1e5_m_per_s": 5.02, "resistivity_times_mean_free_path_1e-16_ohm_m2": 11.2, "lowest_plasma_frequency_eV": 4.71, "highest_plasma_frequency_eV": 4.85, "resistivity_times_mean_free_path_along_best_axis_1e-16_ohm_m2": 10.6, "resistivity_times_mean_free_path_along_worst_axis_1e-16_ohm_m2": 12.6}, "ground_state": {"method": "r²SCAN", "program": "dft", "energy_above_hull_meV_per_atom": 4, "magnetic_order": "none"}, "notes_on_the_results": {"notes": ["The plasma frequency is 4.85 eV in the ab plane and 4.71 along c, with a root mean square of 4.80. On their own k-mesh, these sums have 0.67 states per eV and atom at the Fermi level.", "The resistivity times λ is 10.6 × 10⁻¹⁶ Ω m² in the ab plane and 12.6 along c, with a harmonic mean of 11.2."]}, "run_times": {"this_property": ["r²SCAN single point with band energies, 2 runs (8 atoms, 288 k-points): 18 s (bands at 63 k-points) and 25 s (bands at 144 k-points) on 4 vCPUs (AMD EPYC).", "r²SCAN single point with band energies (8 atoms, 288 k-points, bands at 320 k-points): 12 s on 16 vCPUs (AMD EPYC).", "BoltzTraP2, band interpolation and Boltzmann transport, 2 runs (8 atoms, 8 bands): 8 s (63 irreducible k-points) and 9 s (144 irreducible k-points) on 4 vCPUs (AMD EPYC).", "Together these used 7.2 vCPU-minutes."]}}